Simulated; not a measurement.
{"formula": "Pb", "space_group": "Fm-3m", "property": "the elastic constants, and the bulk, shear and Young's moduli", "method": {"name": "small strains, starting from the crystal as relaxed in BLYP", "program": "our DFT code", "run_in": "BLYP", "as_run": ["Our DFT code strained the relaxed crystal, in BLYP."], "in_general": "The cell is strained slightly along each independent direction, its atoms are relaxed, and the elastic constants are read from the stresses, in the ground state's own method and magnetic order. The moduli are Hill's means for a dense polycrystal at 0 K. They say how a perfect crystal gives at first, and nothing of when it yields or breaks. Our DFT code, VASP or ABINIT gives the forces and stresses, and our own scripts fit the constants to them. Outside our DFT code they also relax the atoms, and they correct VASP's stress for its cutoff."}, "notes": ["Our DFT code strained the relaxed crystal, in BLYP."], "values": {"bulk_modulus_in_GPa": 32, "shear_modulus_in_GPa": 8, "Young's_modulus_in_GPa": 22}, "structure": {"cell": {"a": 5.186}, "sites": [["Pb", "4a", 0, 0, 0]], "relaxed_in": "BLYP", "starting_structure": "a measured one from the Crystallography Open Database"}, "notes_on_the_results": {"notes": ["Elastic constants in GPa (atoms relaxed under strains of about 2%): C₁₁ = 38.1, C₁₂ = 28.4, C₄₄ = 11.2.", "A polycrystal, by Hill's mean: bulk modulus 31.7 GPa, shear modulus 8.0 GPa, Young's modulus 22.2 GPa, Poisson's ratio 0.38."]}, "run_times": {"this_calculation": ["Our DFT code, BLYP relaxation in a fixed cell for the elastic constants, 2 runs (1 atom, 22×22×22 k-mesh, 1 step): 7 to 19 s each on 4 vCPUs."]}}